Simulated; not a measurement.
{"formula": "AgAlO2", "space_group": "P6_3/mmc", "property": "phonon-limited carrier mobility", "of": {"carriers": "electrons"}, "method": {"name": "Iterated Boltzmann equation with all phonons and electron–phonon matrix elements in PBEsol at the structure given, dipoles and quadrupoles included, on bands that our own script fitted to HSE06's, without spin–orbit coupling", "program": "ABINIT 10.8.3, and our DFT code for HSE06's bands", "known_error": "It leaves out defects, dopants, polarons and two-phonon scattering, and in our tests ten mobilities of crystals without oxygen came out 0.7 to 3.2 times those measured, and those of KTaO₃'s and anatase's electrons, which lie in bands of d states, five and eight times."}, "notes": ["The conductivity mass is the harmonic mean over three axes.", "Values without an axis are means over directions.", "The acoustic phonons' share is that of the resistivity's mean over directions, on the coarser mesh of wavevectors.", "The remaining notes are on the crystal's structure and ground state.", "r²SCAN puts Cu's and Ag's filled d levels too high, so such a compound's gap is typically 0.8 to 1.5 eV too narrow, and can close."], "structure": {"cell": {"a": 2.88, "c": 12.26}, "sites": [["Ag", "2c", "1/3", "2/3", 0.25], ["Al", "2a", 0, 0, 0], ["O", "4f", "1/3", "2/3", 0.0779]], "relaxed_in": "r²SCAN", "starting_structure": "a measured one from the Crystallography Open Database"}, "values": {"drift_mobility_300K_cm2_per_V_s": 120, "drift_mobility_by_axis_300K_cm2_per_V_s": {"a": 70, "c": 210}, "weighted_mobility_300K_cm2_per_V_s": 61, "diffusion_coefficient_300K_cm2_per_s": 3.1, "momentum_relaxation_time_300K_fs": 36, "acoustic_branches_share_of_resistance_to_nearest_5_percent": 25, "conductivity_mass_300K_in_electron_masses": 0.53, "conductivity_mass_by_axis_300K_in_electron_masses": {"a": 1.1, "c": 0.27}, "density_of_states_mass_of_all_valleys_300K_in_electron_masses": 0.65, "effective_density_of_states_300K_1e19_per_cm3": 1.3, "modelled_seebeck_coefficient_at_1e18_per_cm3_300K_microvolt_per_K": -390, "modelled_highest_power_factor_300K_microwatt_per_cm_K2": 7.4, "electronic_permittivity": 5.1, "static_permittivity": 9.7, "highest_phonon_energy_meV": 97}, "ground_state": {"method": "r²SCAN", "program": "our DFT code", "energy_above_hull_meV_per_atom": 0, "magnetic_order": "none"}, "notes_on_the_results": {"notes": ["The electrons lie in one valley at Γ.", "The permittivities are PBEsol's, with its gap widened by 1.37 eV, as much as HSE06 widens it between PBEsol's edges. 1/ε∞ − 1/ε₀, together with the polar phonons' energy, sets how strongly those of long wavelength scatter. At shorter wavelengths the scattering keeps more of PBEsol's own screening.", "The Seebeck coefficient and the power factor are from a model with these carriers alone, in which the conductivity is a power of the energy, fitted to the Boltzmann equation's solution. The power factor is the highest within the doping that the model covers, at about 2 × 10¹⁹ per cm³. The model leaves out scattering by dopants, screening by their carriers, and phonon drag. In our tests on 19 samples of seven crystals, within the doping that it covers, it gave 0.3 to 1.4 times the measured Seebeck coefficients, and typically 0.8 times. It gave 1.2 to 6 times four measured power factors.", "With PBEsol's own bands (conductivity mass 0.52 mₑ) and electronic permittivity (6.0), the mobility would be about 1.3 times as high. With a third as many wavevectors for the carriers, the mobility is 7% higher. That is for the mean. The coarser mesh gives 77 in the basal plane and 230 along c."]}, "run_times": {"this_property": ["ABINIT, PBEsol search for band valleys with its ground state (8 atoms): 3.5 min on 32 vCPUs (Intel Xeon).", "ABINIT, PBEsol DFPT electron–phonon coupling with its ground state and iterative Boltzmann mobilities (8 atoms, 72-point q-mesh, k-meshes up to 58×58×24 near the band edge): 83 min on 60 vCPUs (Intel Xeon)."]}}